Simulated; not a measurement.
{"formula": "Sr2La6Cu7FeO20", "space_group": "Pm", "property": "Bader charges", "method": {"name": "r²SCAN+U (U = 3 eV on Cu and 2.5 eV on Fe), with Bader's analysis of the density", "program": "our DFT code", "known_error": "In our tests on over 100 crystals, our DFT code's and VASP's mean charges of an element differed by 0.01 e in the median, and by about 0.3 e at most, in perchlorates, where our DFT code's match a calculation with all the electrons."}, "notes": ["Sites are numbered by element in the order of the structure's list, and are given only where an element's atoms differ by 0.05 e or more.", "A Bader charge is not an oxidation state: in a salt it's usually smaller, and in an alloy it also counts how the atoms share the space.", "Our own script averages the atoms' charges, and gives any maximum of the density on a bond between two like atoms of a non-metal or metalloid to those atoms.", "The remaining notes are on the crystal's structure and ground state.", "In our tests on ten oxides and oxychlorides of divalent Cu, the gap in r²SCAN with a U missed measured ones by 0.4 eV on average, and was from 1.0 too narrow to 0.4 too wide.", "r²SCAN+U can choose the wrong magnetic order, or give one to a crystal that really has none.", "Where Cu is beyond divalent, the gap and the moments can be false: r²SCAN with a U gave both to LaCuO₃, whose films are paramagnetic metals (Wang et al., arXiv:2504.07369, 2025)."], "structure": {"cell": {"a": 10.734, "b": 3.923, "c": 10.726, "beta": 90}, "sites": [["Sr", "1a", 0.0034, 0, -0.0004], ["Sr", "1a", 0.4496, 0, 0.4911], ["La", "1a", 0.2205, 0, 0.2671], ["La", "1a", 0.2239, 0, 0.7668], ["La", "1a", 0.5012, 0, 0.9897], ["La", "1a", 0.7174, 0, 0.7102], ["La", "1a", 0.7402, 0, 0.2089], ["La", "1a", 0.9492, 0, 0.484], ["Cu", "1b", 0.199, 0.5, 0.5194], ["Cu", "1b", 0.2531, 0.5, 0.0192], ["Cu", "1b", 0.4741, 0.5, 0.2396], ["Cu", "1b", 0.6965, 0.5, 0.4616], ["Cu", "1b", 0.755, 0.5, 0.9613], ["Cu", "1b", 0.9766, 0.5, 0.2407], ["Cu", "1b", 0.976, 0.5, 0.7397], ["Fe", "1b", 0.4743, 0.5, 0.7385], ["O", "1a", 0.1891, 0, 0.5249], ["O", "1a", 0.2612, 0, 0.0239], ["O", "1a", 0.4741, 0, 0.233], ["O", "1a", 0.4748, 0, 0.7476], ["O", "1a", 0.7023, 0, 0.4597], ["O", "1a", 0.7493, 0, 0.9599], ["O", "1a", 0.9766, 0, 0.2459], ["O", "1a", 0.9752, 0, 0.7329], ["O", "1b", 0.0657, 0.5, 0.4028], ["O", "1b", 0.1083, 0.5, 0.8583], ["O", "1b", 0.1363, 0.5, 0.1517], ["O", "1b", 0.3124, 0.5, 0.6549], ["O", "1b", 0.342, 0.5, 0.3584], ["O", "1b", 0.3898, 0.5, 0.9061], ["O", "1b", 0.5718, 0.5, 0.5858], ["O", "1b", 0.6026, 0.5, 0.1168], ["O", "1b", 0.6391, 0.5, 0.8286], ["O", "1b", 0.8173, 0.5, 0.3331], ["O", "1b", 0.8488, 0.5, 0.6158], ["O", "1b", 0.8751, 0.5, 0.0895]], "relaxed_in": "r²SCAN+U (U = 3 eV on Cu and 2.5 eV on Fe)", "starting_structure": "a calculated one from the Materials Project"}, "values": {"mean_charges_e": {"Sr": 1.61, "La": 2.14, "Cu": 1.1, "Fe": 1.89, "O": -1.28}, "charges_of_unlike_sites_e": {"Cu1": 1.1, "Cu2": 1.1, "Cu3": 0.97, "Cu4": 1.1, "Cu5": 1.1, "Cu6": 1.36, "Cu7": 0.98, "O1": -1.28, "O2": -1.28, "O3": -1.27, "O4": -1.36, "O5": -1.28, "O6": -1.27, "O7": -1.24, "O8": -1.27, "O9": -1.24, "O10": -1.32, "O11": -1.25, "O12": -1.3, "O13": -1.32, "O14": -1.3, "O15": -1.31, "O16": -1.31, "O17": -1.29, "O18": -1.23, "O19": -1.31, "O20": -1.25}, "mean_basin_volumes_Å3": {"Sr": 15.9, "La": 17.4, "Cu": 10.0, "Fe": 6.9, "O": 11.9}}, "ground_state": {"method": "r²SCAN+U", "program": "our DFT code", "energy_above_hull_meV_per_atom": 5, "magnetic_order": "antiferromagnetic"}, "run_times": {"this_property": ["Our DFT code, r²SCAN+U single point with Bader charges (72 atoms, 48 k-points, spin-polarised): 6.3 min on 16 vCPUs (AMD EPYC)."]}}